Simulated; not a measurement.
{"formula": "ScHfPt", "space_group": "Pnma", "property": "relaxed structure and formation energy", "method": {"name": "r²SCAN", "program": "our DFT code", "known_error": "On alloys and other crystals with few anions or none in our tests, it missed measured formation enthalpies by 0.05 eV per atom and volumes by 1.5% on average. Its competing phases and elements may have used any of our builds. Put on one zero, their energies agreed within 0.13 meV per atom in nine of ten, but about one magnetic run in fifty ended in another state."}, "notes": ["A learned potential took the relaxation's first steps, and DFT finished it. No distortion of lower symmetry was looked for, except any that an order of spins or orbitals brings, so the crystal may be unstable against one.", "The values with spin–orbit coupling rest on a further run, with no atom moved. All the others leave it out. In our tests on six compounds, our DFT code and VASP differed by 0.01 eV per atom on average in the coupling's effect on the formation energy.", "The hull is built from a list of measured and predicted phases of these elements, in the same method. Most of those were relaxed by a learned potential and then loosely by DFT, which in a few left the potential's cell as it was.", "In our tests the cohesive energies of 22 transition metals missed by 0.4 eV per atom on average, and a compound carries its elements' errors in proportion.", "The states at the Fermi level are averaged over about 0.1 eV.", "The formation energy is relative to hcp Sc (ferromagnetic in r²SCAN, unlike the real metal; the moments lower that metal by about 40 meV per Sc atom), hcp Hf and fcc Pt.", "Our list of phases has no other structure of this formula, so none was compared."], "structure": {"cell": {"a": 6.654, "b": 4.595, "c": 8.03}, "sites": [["Sc", "4c", 0.0143, 0.25, 0.1797], ["Hf", "4c", 0.1512, 0.25, 0.5812], ["Pt", "4c", 0.2566, 0.25, 0.9094]], "relaxed_in": "r²SCAN", "before_relaxation": {"source": "a guess, made by putting other elements into another crystal's structure, and relaxing or resizing it with learned potentials", "space_group": "Pnma", "cell": {"a": 6.738, "b": 4.535, "c": 7.965}, "sites": [["Sc", "4c", 0.012, 0.25, 0.1782], ["Hf", "4c", 0.1516, 0.25, 0.5832], ["Pt", "4c", 0.2579, 0.25, 0.9086]]}}, "values": {"formation_energy_eV_per_atom": -1.0, "energy_above_hull_meV_per_atom": 0, "cohesive_energy_eV_per_atom": 6.36, "band_gap_eV": 0.0, "states_at_fermi_level_per_eV_per_atom": 0.55, "unenhanced_sommerfeld_coefficient_mJ_per_K2_per_mol_of_atoms": 1.3, "density_g_per_cm3": 11.32, "volume_Å3_per_atom": 20.46, "magnetic_order": "none", "formation_energy_with_spin_orbit_eV_per_atom": -1.013, "band_gap_with_spin_orbit_eV": 0.0, "states_at_fermi_level_with_spin_orbit_per_eV_per_atom": 0.51, "dimensions_of_bonding": 3, "is_polar": false, "nearest_neighbours_Å": {"Hf–Pt": 2.63, "Sc–Pt": 2.7}, "neighbours": {"Sc": "5 Pt (1 at 2.70, 2 at 3.01 and 2 at 3.32 Å), 6 Hf at 3.19 to 3.35 Å and 4 Sc (2 at 3.51 and 2 at 3.69 Å)", "Hf": "4 Pt (1 at 2.63, 1 at 2.73 and 2 at 2.75 Å), 6 Sc at 3.19 to 3.35 Å and 2 Hf at 3.32 Å", "Pt": "4 Hf (1 at 2.63, 1 at 2.73 and 2 at 2.75 Å) and 5 Sc (1 at 2.70, 2 at 3.01 and 2 at 3.32 Å)"}, "lowest_mixture_of_other_formulas": [{"formula": "ScHf3Pt2", "space_group": "Pmc2_1", "share_of_atoms": 0.667, "formation_energy_eV_per_atom": -0.923, "structure_is_from": "Alexandria"}, {"formula": "Sc2Pt", "space_group": "Pnma", "share_of_atoms": 0.333, "formation_energy_eV_per_atom": -1.047, "structure_is_from": "the Materials Project"}], "energy_above_that_mixture_meV_per_atom": -36}, "notes_on_the_results": {"notes": ["The relaxed crystal is itself among the listed phases, one built by analogy with a form of ScPtGe.", "No lower state came from starting with parallel or opposed spins."]}, "run_times": {"relaxation_and_ground_state": ["The learned potential PET-MAD, first guess at the structure, which DFT may not use (12 atoms): 11 s on 4 vCPUs (Intel Xeon).", "Our DFT code, r²SCAN single point, 7 runs (12 atoms): from 13 s (144 k-points, light settings) to 45 s (144 k-points, spin-polarised, light settings) on 4 vCPUs (AMD EPYC), summing to 3.3 min.", "Our DFT code, r²SCAN single point, 4 runs: from 12 s (12 atoms, 144 k-points, spin-polarised, light settings) to 33 s (24 atoms, 72 k-points, spin-polarised, light settings) on 16 vCPUs (AMD EPYC), summing to 88 s.", "Our DFT code, r²SCAN relaxation (12 atoms, 144 k-points, 6 steps): 10 s on 16 vCPUs (AMD EPYC).", "Our DFT code, r²SCAN single point with band energies (12 atoms, 200 k-points, bands at 176 k-points): 20 s on 16 vCPUs (AMD EPYC).", "Our DFT code, r²SCAN single point with density of states (12 atoms, 108 k-points, 864-point k-mesh for the density of states): 14 s on 16 vCPUs (AMD EPYC).", "Our DFT code, r²SCAN+SOC single point with density of states (12 atoms, 108 k-points, 864-point k-mesh for the density of states): 52 s on 16 vCPUs (AMD EPYC).", "Together these used 63 vCPU-minutes."]}}